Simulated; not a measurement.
{"formula": "Y2TeSe2", "space_group": "Immm", "property": "lattice thermal conductivity", "of": {"temperature_K": 600}, "method": {"name": "the phonons' Boltzmann equation with three-phonon, four-phonon and isotope scattering, and wave-like tunnelling between branches, on forces from r²SCAN+rVV10", "program": "The DFT code, phono3py 4.13 and FourPhonon 1.3, with our own scripts for the force constants", "known_error": "In our test of r²SCAN near 300 K on 7 crystals with such strongly damped phonons, it was typically a factor of 1.4 from the measured value, and mostly too low."}, "notes": ["Te and Se are ordered here on sites with like surroundings, over which a real sample may mix them at random. The conductivity is the ordered model's. Scattering by disorder is left out, so the disordered alloy's may be several times lower, above all where it mixes unlike masses.", "The conductivity is a mean over directions, for the perfect lattice as it is at 0 K, whether or not that survives to this temperature.", "The force constants were fitted to the forces in 138 randomly displaced supercells, with Born charges found by perturbation theory with r²SCAN.", "The strongest bonds set the cubic forces' share, which says little of a loosely held atom.", "The carriers' medians are weighted by the heat that each mode carries, and that of the free path needn't be the product of the other two. These medians follow whichever modes still carry the heat, so more scattering can raise them.", "The carriers' speed along a direction is only its part that way, and the figures that name no direction are of the mean.", "Branches are counted from the lowest at each wavevector.", "The phonons' mesh has 2,850 wavevectors, and a listed mode's share of the heat is that of all its equivalent wavevectors together. The modes nearest Γ also stand for the longer waves that the mesh misses, so their shares, and those of the lowest frequencies, depend on the mesh. The four-phonon rates are sampled at random, so the lifetime and share of a mode that is scattered mostly that way can be far off.", "Tunnelling between branches is in the conductivity, and is left out of the shares of the heat and of the medians.", "Wavevectors q are in the reciprocal axes of the conventional cell.", "The values leave out spin–orbit coupling.", "The remaining notes are on the crystal's structure and ground state.", "The gap in r²SCAN+rVV10 is typically 20 to 30% too narrow, by our tests.", "With spin–orbit coupling a gap in r²SCAN+rVV10 is usually too narrow, so it needn't be nearer the real one than the gap without."], "caution": "Some of these results are doubtful; see the notes after them.", "values": {"conductivity_W_per_m_K": 2.2, "conductivity_by_axis_W_per_m_K": {"a": 2.5, "b": 2.8, "c": 1.4}, "isotopically_pure_conductivity_W_per_m_K": 2.2, "conductivity_in_100_nm_grains_W_per_m_K": 1.8, "conductivity_by_axis_within_one_100_nm_grain_W_per_m_K": {"a": 2.0, "b": 2.2, "c": 1.0}, "frequency_below_which_heat_is_carried_in_100_nm_grains_cm-1": {"50%": 69, "90%": 153}, "percent_of_heat_by_the_lowest_three_branches_in_100_nm_grains": 51, "lattice_thermal_diffusivity_mm2_per_s": 1.7, "isochoric_heat_capacity_MJ_per_m3_K": 1.3, "heat_carriers": {"median_free_path_nm": 8.9, "median_speed_km_per_s": 2.1, "median_lifetime_ps": 4.4, "percent_of_heat_capacity_that_carries_half_the_heat": 4.2}, "heat_carriers_along_the_best_direction": {"median_speed_km_per_s": 2.2, "median_lifetime_ps": 2.4, "percent_of_heat_capacity_that_carries_half_the_heat": 2.6}, "heat_carriers_along_the_worst_direction": {"median_speed_km_per_s": 1.6, "median_lifetime_ps": 7.9, "percent_of_heat_capacity_that_carries_half_the_heat": 0.67}, "frequency_below_which_heat_is_carried_cm-1": {"50%": 59, "90%": 132}, "percent_of_heat_by_frequency_cm-1": {"0 to 20": 20, "20 to 40": 14, "40 to 60": 18, "60 to 80": 17, "80 to 100": 10, "100 to 120": 8, "120 to 140": 5, "140 to 160": 1, "160 to 180": 2, "180 to 200": 2, "over 200": 3}, "percent_of_heat_by_branch": {"1": 8, "2": 30, "3": 22, "4": 12, "5": 7, "6": 5, "7 to 15": 15}, "modes_that_carry_the_most_heat": [{"branch": 2, "at": "q = (0, 1/15, 0)", "equivalent_wavevectors": 2, "frequency_cm-1": 9, "speed_km_per_s": 2.2, "lifetime_ps": 720, "percent_of_heat": 4.8}, {"branch": 2, "at": "q = (1/19, 0, 1/5)", "equivalent_wavevectors": 4, "frequency_cm-1": 14, "speed_km_per_s": 2.1, "lifetime_ps": 210, "percent_of_heat": 2.7}, {"branch": 3, "at": "q = (0, 0, 1/5)", "equivalent_wavevectors": 2, "frequency_cm-1": 17, "speed_km_per_s": 3.3, "lifetime_ps": 95, "percent_of_heat": 2.0}, {"branch": 3, "at": "q = (1/19, 0, 0)", "equivalent_wavevectors": 2, "frequency_cm-1": 18, "speed_km_per_s": 4.2, "lifetime_ps": 67, "percent_of_heat": 1.8}, {"branch": 3, "at": "q = (1/19, 1/15, 0)", "equivalent_wavevectors": 4, "frequency_cm-1": 24, "speed_km_per_s": 3.6, "lifetime_ps": 30, "percent_of_heat": 1.1}, {"branch": 2, "at": "q = (0, 2/15, 0)", "equivalent_wavevectors": 2, "frequency_cm-1": 17, "speed_km_per_s": 2.1, "lifetime_ps": 190, "percent_of_heat": 0.9}, {"branch": 3, "at": "q = (0, 1/15, 1/5)", "equivalent_wavevectors": 4, "frequency_cm-1": 23, "speed_km_per_s": 3.6, "lifetime_ps": 22, "percent_of_heat": 0.9}, {"branch": 3, "at": "q = (1/19, 1/15, 1/5)", "equivalent_wavevectors": 8, "frequency_cm-1": 29, "speed_km_per_s": 3.5, "lifetime_ps": 13, "percent_of_heat": 0.8}], "heat_capacity_weighted_anharmonic_linewidth_percent_of_frequency": 6.9, "that_linewidth_without_four_phonon_scattering_percent": 2.0, "cubic_forces_at_classical_thermal_displacements_percent_of_harmonic": 26, "four_phonon_percent_of_heat_carrying_phonons_scattering": 26, "tunnelling_percent_of_conductivity": 7}, "structure": {"cell": {"a": 4.225, "b": 5.631, "c": 13.301}, "sites": [["Y", "4i", 0, 0, 0.1658], ["Te", "2b", 0, 0.5, 0.5], ["Se", "4j", 0.5, 0, 0.3096]], "relaxed_in": "r²SCAN+rVV10", "starting_structure": "a calculated one, made by putting other elements into a structure from the Materials Project or the Crystallography Open Database and relaxing it with the learned potential PET-OMat"}, "ground_state": {"method": "r²SCAN+rVV10", "program": "dft", "energy_above_hull_meV_per_atom": 14, "magnetic_order": "none"}, "notes_on_the_results": {"notes": ["The conductivity would be 56% higher without four-phonon scattering, and unchanged in the relaxation-time approximation. The rise without four-phonon scattering is more than those collisions' share suggests, partly since it rests on modes with little other scattering, which are sampled coarsely.", "Our own correction for the longest sound waves, which phono3py's mesh samples poorly, gives 7% of the conductivity.", "The grains' walls are taken to scatter every phonon. The conductivity in grains includes 0.16 W/(m K) of tunnelling, which was calculated again with the walls' scattering added to the modes' widths. The values by axis within one grain include tunnelling.", "Tunnelling isn't calculated again for the mean values without four-phonon scattering and with one isotope of each element, but is held at 0.15 W/(m K).", "By the fitted force constants, the lowest optical mode at Γ is 40 cm⁻¹, moving the atoms mostly along b, with 72% of its kinetic energy on Te, 17% on Y and 11% on Se; and the lowest mode of the waves that double the cell, at q = (1/2, 1/2, 0), is 23 cm⁻¹, moving the atoms mostly along b, with 99% of its kinetic energy on Te. Under 40 cm⁻¹ the fit can be off by tens of cm⁻¹, and can hide a weak instability. A mode can be low because its atoms are heavy, so these shares needn't show which atom is held most loosely.", "At 600 K its phonons are strongly damped. Heat then also shifts their frequencies, which is left out, and can change the value by a third or more.", "A separate calculation of its harmonic spectrum, by frozen waves, found no imaginary mode at its own wavevectors."]}, "run_times": {"this_property": ["Drawing of randomly displaced supercells: 1 s on 4 vCPUs (AMD EPYC).", "r²SCAN+rVV10 single point, 86 runs: from 7 s (20 atoms, 18 k-points) to 30 s (30 atoms, 3×3×3 k-mesh) on 16 vCPUs (AMD EPYC), summing to 15 min.", "r²SCAN+rVV10 single point, 56 runs: from 18 s (20 atoms, 12 k-points) to 38 s (25 atoms, 9 k-points) on 4 vCPUs (AMD EPYC), summing to 26 min.", "r²SCAN DFPT permittivity and Born charges with their ground state (5 atoms, 96 k-points, further k-points of its own for the field's response): 31 s on 4 vCPUs (Intel Xeon 6975P-C).", "phono3py and FourPhonon, phonon Boltzmann transport with three-phonon scattering and randomly sampled four-phonon processes, after a fit of force constants to given forces (5 atoms, 2,850 three-phonon q-points): 5.4 min on 16 vCPUs (AMD EPYC).", "Together these used 7.2 vCPU-hours."]}}